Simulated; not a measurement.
{"formula": "Hf2InC", "space_group": "P6_3/mmc", "property": "surface energy and work function", "of": {"face": "(1 0 -1 0)", "termination": "In (out of Hf2In), with 2 Hf (out of Hf2In) at 0.96 Å and 2 C at 1.91 Å beneath it as cut"}, "method": {"name": "r²SCAN on a slab", "program": "dft", "known_error": "In our r²SCAN tests, work functions were 0.2 eV too low on average and up to 0.7 (37 faces of 16 crystals), and five elements' mean surface energies within 21% of measurement; compounds' are untested."}, "notes": ["The surface stress is rough: in our test on one face of a metal, it went from 0.8 to 1.9 N/m with the mesh and the thickness.", "The cut isn't flat, but goes round some atoms.", "The cut breaks 24.5 Hf–Hf (3.10 to 3.31 Å), 8.2 Hf–C (2.27 Å), 8.2 Hf–In (3.13 Å) and 8.2 In–In (3.31 Å) bonds per nm², for the two new faces together.", "The slab is bare and stoichiometric. A learned potential (PET-OMat) chose its cut and starting positions, from which r²SCAN relaxed it. A reconstruction may have been missed, and no other thickness was tried.", "The values leave out spin–orbit coupling."], "structure": {"cell": {"a": 3.314, "c": 14.784}, "sites": [["Hf", "4f", "1/3", "2/3", 0.5824], ["In", "2c", "1/3", "2/3", 0.25], ["C", "2a", 0, 0, 0]], "relaxed_in": "r²SCAN", "starting_structure": "a calculated one from the Materials Project", "slab": {"atoms": 32, "thickness_A": 11.5, "surface_cell": {"a": 3.31, "b": 14.78, "gamma": 90.0}}}, "values": {"surface_energy_J_per_m2": 1.92, "work_function_eV": 3.89, "tensile_surface_stress_averaged_over_directions_N_per_m": 1.6, "outer_atoms_move_out_from_slab_middle_A": {"In": -0.11}}, "ground_state": {"method": "r²SCAN", "program": "dft", "energy_above_hull_meV_per_atom": 0, "magnetic_order": "none"}, "run_times": {"this_property": ["The learned potential PET-OMat, first guess at the structure, which DFT may not use (8 atoms): 8 s on 4 vCPUs (Intel Xeon).", "The learned potential PET-OMat, screening and relaxations of candidate slabs, 3 runs (at most 112 atoms): from 37 s (1 face) to 3.1 min (13 faces) on 16 vCPUs (Intel Xeon), summing to 4.4 min.", "r²SCAN relaxation in a fixed cell (8 atoms, 121 k-points, cell with vacuum, 4 steps): 19 s on 4 vCPUs (AMD EPYC).", "r²SCAN relaxation in a fixed cell, 2 runs (32 atoms, 33 k-points, cell with vacuum, 6 steps): 59 s to 2.6 min each on 16 vCPUs (AMD EPYC).", "r²SCAN single point, 4 runs (8 atoms): from 21 s (1,445 k-points) to 3.0 min (1,564 k-points) on 4 vCPUs (AMD EPYC), summing to 6.7 min.", "r²SCAN single point, 2 runs (32 atoms, 68 k-points, cell with vacuum): 77 s to 3.1 min each on 16 vCPUs (AMD EPYC).", "Together these used 3.8 vCPU-hours.", "These runs were for 3 cuts of its faces together."]}}